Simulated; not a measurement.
{"formula": "AgNbO3", "space_group": "Pbcm", "property": "the gap and the moments in HISS, a hybrid with two range separations", "method": {"name": "a middle-range hybrid, starting from the crystal as relaxed in r²SCAN", "program": "dft", "run_in": "HISS", "in_general": "HISS has exact exchange only at middle range (Lucero et al., 2012). Spin–orbit coupling and zero-point motion are left out. Allowing for those, in our tests it usually beat HSE06 in main-group semiconductors above 1.5 eV (tetrahedral ones mostly within 0.3), copper and silver halides, and wide-gap ionic crystals, though there it stays too narrow. Narrower gaps were too wide, and transition-metal oxides' by up to 3 eV. The DFT code gives the levels and the moments, and our own scripts find the band edges among them.", "caveats": ["The authors of HISS fitted its three parameters partly to the band gaps of a small set of solids, and this crystal may have been among them."]}, "notes": ["The DFT code calculated the crystal as relaxed in r²SCAN, with no atom moved, in HISS, which has exact exchange only at middle range, on PBE: at most 36%, where two electrons are 0.8 Å apart, and none where they meet or are far apart."], "values": {"band_gap_by_HISS_in_eV": 3.84, "excess_of_the_least_direct_gap_over_the_band_gap_by_HISS_in_eV": 0.05}, "structure": {"cell": {"a": 5.575, "b": 5.639, "c": 15.579}, "sites": [["Ag", "4c", 0.2414, 0.25, 0], ["Ag", "4d", 0.2377, 0.2201, 0.25], ["Nb", "8e", 0.2565, 0.7182, 0.125], ["O", "4c", 0.8088, 0.25, 0], ["O", "4d", 0.3052, 0.7714, 0.25], ["O", "8e", 0.0415, 0.034, 0.6398], ["O", "8e", 0.461, 0.0413, 0.1102]], "relaxed_in": "r²SCAN", "starting_structure": "a measured one from the Crystallography Open Database"}, "notes_on_the_results": {"notes": ["Band gap (HISS): 3.84 eV, indirect, from a point near k = (0.45, 0.15, 0) to the zone-boundary point k = (0.5, 0.5, 0). The least direct gap is 3.89 eV, at a point near k = (0.5, 0.47, 0). r²SCAN's own gap is 2.09 eV, and its least direct gap is 2.13 eV. Here k is in the reciprocal axes of the conventional cell."]}, "run_times": {"this_calculation": ["HISS single point with band energies (40 atoms, 18 k-points, bands at 11 k-points): 10 min on 16 vCPUs (AMD EPYC)."]}}